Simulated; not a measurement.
{"formula": "HfIr3Al2", "space_group": "P4/mmm", "property": "relaxed structure and formation energy", "method": {"name": "r²SCAN", "program": "our DFT code", "known_error": "On alloys and other crystals with few anions or none in our tests, it missed measured formation enthalpies by 0.05 eV per atom and volumes by 1.5% on average. Its competing phases and elements may have used any of our builds. Put on one zero, their energies agreed within 0.13 meV per atom in nine of ten, but about one magnetic run in fifty ended in another state."}, "notes": ["A learned potential took the relaxation's first steps, and DFT finished it. No distortion of lower symmetry was looked for, except any that an order of spins or orbitals brings, so the crystal may be unstable against one.", "The values with spin–orbit coupling rest on a further run, with no atom moved. All the others leave it out. In our tests on six compounds, our DFT code and VASP differed by 0.01 eV per atom on average in the coupling's effect on the formation energy.", "The hull is built from a list of measured and predicted phases of these elements, in the same method. Most of those were relaxed by a learned potential and then loosely by DFT, which in a few left the potential's cell as it was.", "In our tests the cohesive energies of 22 transition metals missed by 0.4 eV per atom on average, and a compound carries its elements' errors in proportion.", "The states at the Fermi level are averaged over about 0.1 eV.", "A label such as Ir1 counts that element's sites, in the structure's order.", "The formation energy is relative to hcp Hf, fcc Ir and fcc Al.", "Our list of phases has no other structure of this formula, so none was compared."], "values": {"formation_energy_eV_per_atom": -1.048, "energy_above_hull_meV_per_atom": 12, "cohesive_energy_eV_per_atom": 6.87, "band_gap_eV": 0.0, "states_at_fermi_level_per_eV_per_atom": 0.23, "unenhanced_sommerfeld_coefficient_mJ_per_K2_per_mol_of_atoms": 0.54, "density_g_per_cm3": 15.27, "volume_Å3_per_atom": 14.67, "magnetic_order": "none", "formation_energy_with_spin_orbit_eV_per_atom": -1.031, "band_gap_with_spin_orbit_eV": 0.0, "states_at_fermi_level_with_spin_orbit_per_eV_per_atom": 0.23, "dimensions_of_bonding": 3, "is_polar": false, "nearest_neighbours_Å": {"Ir–Al": 2.59, "Hf–Ir": 2.85}, "neighbours": {"Hf": "8 Ir at 2.85 Å and 4 Hf at 2.97 Å [cuboctahedron]", "Ir1": "8 Al at 2.61 Å and 6 Ir (4 at 2.97 and 2 at 3.06 Å)", "Ir2": "4 Al at 2.59 Å, 4 Hf at 2.85 Å and 5 Ir (4 at 2.97 and 1 at 3.06 Å)", "Al": "8 Ir (4 at 2.59 and 4 at 2.61 Å) and 4 Al at 2.97 Å"}, "shortest_distances_of_other_pairs_Å": {"Hf–Al": 3.43}, "lowest_mixture_of_other_formulas": [{"formula": "HfIr5Al4", "space_group": "P4/mmm", "share_of_atoms": 0.556, "formation_energy_eV_per_atom": -1.054, "structure_is_from": "Alexandria"}, {"formula": "Ir2HfAl", "space_group": "I4/mmm", "share_of_atoms": 0.444, "formation_energy_eV_per_atom": -1.067, "structure_is_from": "OQMD"}], "energy_above_that_mixture_meV_per_atom": 12}, "structure": {"cell": {"a": 2.972, "c": 9.962}, "sites": [["Hf", "1a", 0, 0, 0], ["Ir", "1d", 0.5, 0.5, 0.5], ["Ir", "2h", 0.5, 0.5, 0.1929], ["Al", "2g", 0, 0, 0.3447]], "relaxed_in": "r²SCAN", "before_relaxation": {"source": "a calculated one from the Alexandria database", "space_group": "P4/mmm", "cell": {"a": 2.989, "c": 10.052}, "sites": [["Hf", "1a", 0, 0, 0], ["Ir", "1d", 0.5, 0.5, 0.5], ["Ir", "2h", 0.5, 0.5, 0.1905], ["Al", "2g", 0, 0, 0.344]]}}, "notes_on_the_results": {"notes": ["The relaxed crystal is itself among the listed phases, one from Alexandria.", "No lower state came from starting with parallel or opposed spins."]}, "run_times": {"relaxation_and_ground_state": ["The learned potential PET-MAD, first guess at the structure, which DFT may not use (6 atoms): 10 s on 4 vCPUs (Intel Xeon).", "Our DFT code, r²SCAN single point, 11 runs: from 7 s (6 atoms, 392 k-points, light settings) to 21 s (12 atoms, 200 k-points, spin-polarised, light settings) on 4 vCPUs, summing to 2.4 min.", "Our DFT code, r²SCAN relaxation (6 atoms, 486 k-points, 5 steps): 29 s on 4 vCPUs (Intel Xeon).", "Our DFT code, r²SCAN relaxation (6 atoms, 972 k-points, 3 steps): 8 s on 16 vCPUs (AMD EPYC).", "Our DFT code, r²SCAN single point with band energies (6 atoms, 484 k-points, bands at 241 k-points): 14 s on 4 vCPUs (AMD EPYC).", "Our DFT code, r²SCAN single point with density of states (6 atoms, 200 k-points, 1,600-point k-mesh for the density of states): 12 s on 4 vCPUs (AMD EPYC).", "Our DFT code, r²SCAN+SOC single point with density of states (6 atoms, 200 k-points, 1,600-point k-mesh for the density of states): 13 s on 16 vCPUs (AMD EPYC).", "Together these used 19 vCPU-minutes."]}}